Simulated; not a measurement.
{"formula": "CaMg14CrO16", "space_group": "Pmmm", "property": "magnetocrystalline anisotropy and orbital moments", "method": {"name": "r²SCAN with spin–orbit coupling, in the projected form, by second variation", "program": "dft", "known_error": "Our tests hardly cover such a crystal, and so don't give its error. r²SCAN has no unique form for spins that can tilt. On 60 random magnets with small cells, in the DFT code but with older PAW data and coarser k-meshes, the spin–orbit part in its multicollinear form, which we trust less, differed from the projected form's by a median of 21%, and had the other sign for 6. In the projected form, second variation came within 10% of self-consistent runs for 56 of the 58 of those that had both."}, "notes": ["These values belong to the calculated collinear order, which may well not be the real one, and another order would have others.", "The anisotropy is for 0 K, and includes the dipolar energy. We haven't tested the orbital moments against measurements.", "An element's sites are numbered as they come in the structure.", "The remaining notes are on the crystal's structure and ground state.", "In our tests on oxides, the gap in r²SCAN with a U missed measured ones by 0.5 eV on average, and was about as often too wide as too narrow.", "r²SCAN+U can choose the wrong magnetic order, or give one to a crystal that really has none."], "caution": "Some of these results are doubtful; see the notes after them.", "values": {"anisotropy_constant_MJ_per_m3": 0.086, "anisotropy_energy_meV_per_magnetic_atom": 0.17, "easy_axis": "c", "hard_axis": "b", "direction_is_clear_of_the_known_error": null, "spin_magnetisation_T": 0.15, "orbital_moments_μB": {"spins along c": {"Cr": -0.025}, "spins along a": {"Cr": -0.017}}}, "structure": {"cell": {"a": 4.276, "b": 8.463, "c": 8.597}, "sites": [["Ca", "1a", 0, 0, 0], ["Mg", "1c", 0, 0, 0.5], ["Mg", "1g", 0, 0.5, 0.5], ["Mg", "2o", 0.5, 0.2553, 0], ["Mg", "2p", 0.5, 0.2507, 0.5], ["Mg", "2s", 0.5, 0, 0.2564], ["Mg", "2t", 0.5, 0.5, 0.2537], ["Mg", "4u", 0, 0.2538, 0.256], ["Cr", "1e", 0, 0.5, 0], ["O", "1b", 0.5, 0, 0], ["O", "1d", 0.5, 0, 0.5], ["O", "1f", 0.5, 0.5, 0], ["O", "1h", 0.5, 0.5, 0.5], ["O", "2m", 0, 0.2631, 0], ["O", "2n", 0, 0.2497, 0.5], ["O", "2q", 0, 0, 0.2632], ["O", "2r", 0, 0.5, 0.2652], ["O", "4v", 0.5, 0.2501, 0.2494]], "relaxed_in": "r²SCAN+U (U = 1 eV on Cr)", "starting_structure": "a calculated one from the Materials Project"}, "ground_state": {"method": "r²SCAN+U", "program": "dft", "energy_above_hull_meV_per_atom": 70, "magnetic_order": "ferromagnetic", "kind_of_order_is_decided_in_this_method": false}, "notes_on_the_results": {"notes": ["These values may be far off, even in sign, since it is an insulator whose Cr has 4 of one spin's d orbitals, and none of the other's, over 80% full.", "Spin–orbit coupling is added to the collinear state by second variation. In r²SCAN the spin moments within atomic spheres are Cr 3.06, O3 0.03, O8 0.04 μB. This calculation leaves out the U, so its moments and gap differ from the ground state's. Without spin–orbit coupling, and on a rough k-mesh, the gap is about 0.5 eV.", "The easiest direction comes out as c. Spins along a cost 0.167 meV per magnetic atom more, and along b, the hardest, 0.487. The barrier between the first two is K = 0.086 MJ/m³. In our tests on insulators semilocal functionals have missed by as much as this K, so which direction is easiest is in some doubt.", "In meV per magnetic atom, the energy along a less that along c is made of +0.196 from spin–orbit coupling in second variation and −0.029 from the dipolar fields between the atoms (without a sample's shape). Half the change in each element's spin–orbit energy is Ca +0.000, Mg +0.000, Cr +0.203, O −0.007. That splits what two elements cause together equally between them, and would add up to the first part if second order were exact.", "Orbital moments are means over a site's atoms, projected on orthogonalised (Löwdin) atomic orbitals, in second variation, and positive where parallel to the atom's spin.", "The anisotropy field 2|K|/M would be 1.44 T and the hardness 2.19, but no field, magnetic hardness or energy product is given as a value where μ₀M is under 0.2 T.", "The dipolar part is summed over the spin density of the run without spin–orbit coupling. It leaves out each atom's field on itself, taking an atom to be all the points that lie nearest to it. With touching spheres as the atoms, it would be −0.021 meV per magnetic atom, in place of −0.029.", "In its projected form, r²SCAN sees the spin density only along the direction that is being tested, so a tilt of the spins away from that direction has no exchange field.", "The finest k-mesh has 576 points, with a smearing of 0.05 eV. The directions are compared by their free energies at that smearing. The PAW data and the cutoff, of 594 eV, are the defaults of the DFT code.", "The remaining notes are on the crystal's structure and ground state.", "The lowest calculated mixture of competing phases rests on the fitted energy of Cr, with which that metal's compounds are usually off by 0.1 eV for each of its atoms, and seldom by over 0.3. Alloys and other metal-rich compounds of Cr are left out in r²SCAN+U, and one of them might lower the mixture.", "The magnetic order is undecided, since the lowest states are too close to rank with confidence.", "The gap depends on the order: in r²SCAN+U and on the same k-points, another state, with opposed spins and no net moment, has a gap that is 0.12 eV wider."]}, "run_times": {"this_property": ["r²SCAN single point (32 atoms, 72 k-points, spin-polarised): 25 s on 8 vCPUs (Intel Xeon).", "NumPy and SciPy, dipolar sum over the spin density: 16 s on 8 vCPUs (Intel Xeon).", "r²SCAN single point with force-theorem magnetic anisotropy, continued from the converged state (32 atoms, 72 k-points, 576-point k-mesh for the non-self-consistent bands, spin-polarised): 4.2 min on 8 vCPUs (Intel Xeon).", "Together these used 39 vCPU-minutes."]}}